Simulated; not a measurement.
{"formula": "Ho", "space_group": "P6_3/mmc", "property": "relaxed structure and ground state", "method": {"name": "AM05", "program": "VASP 6.6.1", "in_general": "The crystal is relaxed with density functional theory in VASP, a plane-wave PAW code, using AM05, a GGA functional, with spin. DFT starts from a learned potential's guess (PET-MAD or PET-OMat) where that lies near the starting structure, and from the starting structure too where the guess goes far. A few collinear magnetic orders are tried wherever a moment survives, and the relaxation keeps the starting symmetry unless such an order lowers it. All this is at 0 K, for perfectly ordered crystals, without zero-point energy, spin–orbit coupling, a Hubbard U or long-range dispersion forces. VASP gives the energies, forces and stresses, and our own optimiser moves the atoms and the cell, with the stress corrected for the finite cutoff.", "caveats": ["Holding 4f in the core can leave false steps in formation energy against La and Lu, which keep it in the valence. We haven't measured them in AM05. A frozen 4f shell overstates the lanthanides' contraction. In our r²SCAN tests against measured cells, insulators' volumes were typically 2% too large with Pr or Nd and 1 to 2% too small with Dy to Tm, against 0.5% too large with Y, La or Lu.", "Our PAW files hold the 4f electrons of Ho in the core, as those of a trivalent ion, so its 4f moments and levels are left out unless a method treats that shell by name."]}, "notes": ["Ho is calculated as trivalent, with its 4f electrons held in the core, so their moment and levels are left out.", "Holding 4f in the core can leave false steps in formation energy against La and Lu, which keep it in the valence. We haven't measured them in AM05. A frozen 4f shell overstates the lanthanides' contraction. In our r²SCAN tests against measured cells, insulators' volumes were typically 2% too large with Pr or Nd and 1 to 2% too small with Dy to Tm, against 0.5% too large with Y, La or Lu."], "structure": {"cell": {"a": 3.543, "c": 5.512}, "sites": [["Ho", "2c", "1/3", "2/3", 0.25]], "relaxed_in": "AM05", "starting_structure": "a measured one from the Crystallography Open Database", "before_relaxation": {"space_group": "P6_3/mmc", "cell": {"a": 3.577, "c": 5.616}, "sites": [["Ho", "2c", "1/3", "2/3", 0.25]]}}, "values": {"volume_Å3_per_atom": 29.95, "density_g_per_cm3": 9.14, "formation_energy_eV_per_atom": 0.0, "band_gap_eV": 0.0, "magnetic_order_without_4f_moments": "none"}, "measured": ["Measured at an unlisted temperature: a = 3.577 Å and c = 5.616 Å (Spedding et al., Acta Crystallographica, 1956; COD 9010994). The relaxed volume is 3.7% smaller."], "notes_on_the_results": {"notes": ["Relaxed Ho: space group P6_3/mmc, 2 atoms in the primitive cell, 29.95 Å³ per atom, 9.14 g/cm³", "Neighbours: Ho has 12 Ho (6 at 3.43 and 6 at 3.54 Å) [anticuboctahedron].", "Formation energy: 0.000 eV per atom, from hcp Ho (space group P6_3/mmc).", "Magnetism: no moments. No lower state came from starting with parallel or opposed spins. Ho's 4f moment is left out, since its 4f electrons are held in the core.", "Band gap (AM05): none, so it is a metal. The density of states at the Fermi level, averaged over about 0.1 eV, is 1.75 per eV per atom."]}, "run_times": {"this_calculation": ["VASP, AM05 single point, 7 runs (light settings): from 5 s (2 atoms, 847 k-points) to 49 s (4 atoms, 378 k-points, spin-polarised) on 16 vCPUs, summing to 2.5 min.", "The learned potential PET-OMat, finite-difference Hessian to precondition DFT's relaxation, 2 runs (2 atoms): 7 to 8 s each on 4 vCPUs (AMD EPYC).", "VASP, AM05 relaxation, 2 runs (2 atoms): 23 s (847 k-points, 3 steps) and 56 s (2,250 k-points, 4 steps) on 16 vCPUs (AMD EPYC).", "VASP, AM05 single point with band energies (2 atoms, 847 k-points, bands at 174 k-points): 15 s on 16 vCPUs (Intel Xeon).", "Together these used 67 vCPU-minutes."]}}